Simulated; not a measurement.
{"formula": "La4ScZn5", "space_group": "P4/mmm", "property": "Bader charges", "method": {"name": "r²SCAN, with Bader's analysis of the density", "program": "our DFT code", "known_error": "In our tests on over 100 crystals, our DFT code's and VASP's mean charges of an element differed by 0.01 e in the median, and by about 0.3 e at most, in perchlorates, where our DFT code's match a calculation with all the electrons."}, "notes": ["Sites are numbered by element in the order of the structure's list, and are given only where an element's atoms differ by 0.05 e or more.", "A Bader charge is not an oxidation state: in a salt it's usually smaller, and in an alloy it also counts how the atoms share the space.", "Our own script averages the atoms' charges, and gives any maximum of the density on a bond between two like atoms of a non-metal or metalloid to those atoms.", "Electrons between the atoms, as in an electride, count as an atom's unless the density has a maximum there."], "caution": "The crystal's structure or ground state is in some doubt; see the notes after the results.", "structure": {"cell": {"a": 3.64, "c": 18.639}, "sites": [["La", "2g", 0, 0, 0.187], ["La", "2g", 0, 0, 0.3957], ["Sc", "1a", 0, 0, 0], ["Zn", "1d", 0.5, 0.5, 0.5], ["Zn", "2h", 0.5, 0.5, 0.0752], ["Zn", "2h", 0.5, 0.5, 0.2927]], "relaxed_in": "r²SCAN", "starting_structure": "a calculated one from the Alexandria database"}, "values": {"mean_charges_e": {"La": 1.08, "Sc": 1.4, "Zn": -1.15}, "charges_of_unlike_sites_e": {"Zn1": -1.06, "Zn2": -1.23, "Zn3": -1.1}, "mean_basin_volumes_Å3": {"La": 25.5, "Sc": 13.4, "Zn": 26.3}}, "ground_state": {"method": "r²SCAN", "program": "our DFT code", "energy_above_hull_meV_per_atom": 28, "magnetic_order": "ferromagnetic", "kind_of_order_is_decided_in_this_method": false}, "notes_on_the_results": {"notes": ["The remaining notes are on the crystal's structure and ground state.", "The magnetic order is undecided, since the lowest states are too close to rank with confidence. DFT often gives a metal weak moments that the real one lacks, so this one's may not be real."]}, "run_times": {"this_property": ["Our DFT code, r²SCAN single point with Bader charges (10 atoms, 392 k-points, spin-polarised): 77 s on 16 vCPUs (AMD EPYC)."]}}